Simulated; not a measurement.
{"series": "Core levels after adsorption of water and the alcohols, ROH, on bare W(110)", "what_changes": "the group R", "about": "These values are gathered from the members' own records, and the series may have further members that aren't given here. A pair of members is compared in the methods that have both. The methods disagree on it if two put it in opposite orders, each by more than any stated margin, and it's otherwise too close to tell if one is within that margin. Signs are counted likewise. A percentage is null where the mean size is within the margin. Agreement between methods doesn't show that they're right.", "quantities": [{"quantity": "O 1s binding energy from the Fermi level, in eV", "methods_and_checks": ["Plane-wave PAW DFT in VASP 6.6.1, as the difference of total energies with and without a core hole, corrected on a surface for the hole's periodic images. Each functional takes the same structure, which r²SCAN+rVV10 in our DFT code relaxed, mostly from a learned potential's proposal. Each element's binding energies are tied to one measured line, so the functionals' agreement on their size shows little, and it's their changes between members that test them. The runs have a frozen core, and on our test molecules r²SCAN's 2p shifts of Al, Si, P and S were on average 6 to 7% larger than all-electron PySCF's, by up to 0.6 eV, and some metals' were off by as large a share or more. A small shift whose initial- and final-state parts nearly cancel can be off by a larger one. A member with unlike atoms of an element gives the sort that its note names. Unless the quantity names an element, that atom can be of another element from one member to the next, as the one that binds comes first. Outside metals each face has its own zero, its vacuum level, so a change of binding energy between faces includes that of their potentials, and spectra wouldn't show it as it stands. Members can differ in their site and coverage, and their own records have the known errors."], "members": [{"member": "H2O", "note": "1s of O in H2O, bonded to 2 H, and to W of the surface; its sort is unchecked against measurements", "r²SCAN": 533.73, "RPBE": 533.66, "PBEsol": 533.67}, {"member": "MeOH", "note": "1s of O in MeOH, bonded to H and C, and to W of the surface; its sort is unchecked against measurements", "r²SCAN": 533.56, "RPBE": 533.55, "PBEsol": 533.6}, {"member": "EtOH", "note": "1s of O in EtOH, bonded to H and C, and to W of the surface; its sort is unchecked against measurements", "r²SCAN": 533.55, "RPBE": 533.53, "PBEsol": 533.59}, {"member": "iPrOH", "note": "1s of O in iPrOH, bonded to H and C, and to W of the surface; its sort is unchecked against measurements", "r²SCAN": 533.48, "RPBE": 533.48, "PBEsol": 533.52}, {"member": "BuOH", "note": "1s of O in BuOH, bonded to H and C, and to W of the surface; its sort is unchecked against measurements", "r²SCAN": 533.51, "RPBE": 533.49, "PBEsol": 533.54}], "agreement": {"margin": 0.1, "all methods": {"on_each_member's_sign": {"agree": 5, "disagree": 0}, "on_each_pair's_order": {"agree": 2, "disagree": 0, "too_close_to_tell": 8}}, "RPBE against r²SCAN": {"on_each_member's_sign": {"agree": 5, "disagree": 0}, "on_each_pair's_order": {"agree": 4, "disagree": 0, "too_close_to_tell": 6}, "mean_difference": -0.024, "mean_absolute_difference_as_percent_of_the_mean_size": 0.0, "mean_absolute_difference_in_changes_between_members_as_percent_of_their_mean_size": 27.3}, "PBEsol against r²SCAN": {"on_each_member's_sign": {"agree": 5, "disagree": 0}, "on_each_pair's_order": {"agree": 2, "disagree": 0, "too_close_to_tell": 8}, "mean_difference": 0.018, "mean_absolute_difference_as_percent_of_the_mean_size": 0.0, "mean_absolute_difference_in_changes_between_members_as_percent_of_their_mean_size": 38.2}}}, {"quantity": "shift of the named atom's line from the free molecule's, in eV", "methods_and_checks": ["Plane-wave PAW DFT in VASP 6.6.1, as the difference of total energies with and without a core hole, corrected on a surface for the hole's periodic images. Each functional takes the same structure, which r²SCAN+rVV10 in our DFT code relaxed, mostly from a learned potential's proposal. Each element's binding energies are tied to one measured line, so the functionals' agreement on their size shows little, and it's their changes between members that test them. The runs have a frozen core, and on our test molecules r²SCAN's 2p shifts of Al, Si, P and S were on average 6 to 7% larger than all-electron PySCF's, by up to 0.6 eV, and some metals' were off by as large a share or more. A small shift whose initial- and final-state parts nearly cancel can be off by a larger one. A member with unlike atoms of an element gives the sort that its note names. Unless the quantity names an element, that atom can be of another element from one member to the next, as the one that binds comes first. Outside metals each face has its own zero, its vacuum level, so a change of binding energy between faces includes that of their potentials, and spectra wouldn't show it as it stands. Members can differ in their site and coverage, and their own records have the known errors."], "members": [{"member": "H2O", "note": "1s of O in H2O, bonded to 2 H, and to W of the surface; counted from free H2O's O bonded to 2 H; its sort is unchecked against measurements", "r²SCAN": -1.25, "RPBE": -1.56, "PBEsol": -1.31}, {"member": "MeOH", "note": "1s of O in MeOH, bonded to H and C, and to W of the surface; counted from free MeOH's O bonded to H and C; its sort is unchecked against measurements", "r²SCAN": -0.63, "RPBE": -0.86, "PBEsol": -0.66}, {"member": "EtOH", "note": "1s of O in EtOH, bonded to H and C, and to W of the surface; counted from free EtOH's O bonded to H and C; its sort is unchecked against measurements", "r²SCAN": -0.3, "RPBE": -0.52, "PBEsol": -0.33}, {"member": "iPrOH", "note": "1s of O in iPrOH, bonded to H and C, and to W of the surface; counted from free iPrOH's O bonded to H and C; its sort is unchecked against measurements", "r²SCAN": -0.1, "RPBE": -0.3, "PBEsol": -0.12}, {"member": "BuOH", "note": "1s of O in BuOH, bonded to H and C, and to W of the surface; counted from free BuOH's O bonded to H and C; its sort is unchecked against measurements", "r²SCAN": -0.21, "RPBE": -0.42, "PBEsol": -0.25}], "agreement": {"margin": 0.1, "all methods": {"on_each_member's_sign": {"agree": 4, "disagree": 0, "too_close_to_tell": 1}, "on_each_pair's_order": {"agree": 9, "disagree": 0, "too_close_to_tell": 1}}, "RPBE against r²SCAN": {"on_each_member's_sign": {"agree": 4, "disagree": 0, "too_close_to_tell": 1}, "on_each_pair's_order": {"agree": 9, "disagree": 0, "too_close_to_tell": 1}, "mean_difference": -0.234, "mean_absolute_difference_as_percent_of_the_mean_size": 47.0, "mean_absolute_difference_in_changes_between_members_as_percent_of_their_mean_size": 8.8}, "PBEsol against r²SCAN": {"on_each_member's_sign": {"agree": 4, "disagree": 0, "too_close_to_tell": 1}, "on_each_pair's_order": {"agree": 9, "disagree": 0, "too_close_to_tell": 1}, "mean_difference": -0.036, "mean_absolute_difference_as_percent_of_the_mean_size": 7.2, "mean_absolute_difference_in_changes_between_members_as_percent_of_their_mean_size": 3.3}}}, {"quantity": "shift from the substrate's own line, of a surface atom that the species has changed, in eV", "methods_and_checks": ["Plane-wave PAW DFT in VASP 6.6.1, as the difference of total energies with and without a core hole, corrected on a surface for the hole's periodic images. Each functional takes the same structure, which r²SCAN+rVV10 in our DFT code relaxed, mostly from a learned potential's proposal. Each element's binding energies are tied to one measured line, so the functionals' agreement on their size shows little, and it's their changes between members that test them. The runs have a frozen core, and on our test molecules r²SCAN's 2p shifts of Al, Si, P and S were on average 6 to 7% larger than all-electron PySCF's, by up to 0.6 eV, and some metals' were off by as large a share or more. A small shift whose initial- and final-state parts nearly cancel can be off by a larger one. A member with unlike atoms of an element gives the sort that its note names. Unless the quantity names an element, that atom can be of another element from one member to the next, as the one that binds comes first. Outside metals each face has its own zero, its vacuum level, so a change of binding energy between faces includes that of their potentials, and spectra wouldn't show it as it stands. Members can differ in their site and coverage, and their own records have the known errors."], "members": [{"member": "H2O", "note": "4f7/2 of surface W bonded to 10 W, and to O of the species; its sort is unchecked against measurements", "r²SCAN": 0.01, "RPBE": 0.0, "PBEsol": 0.01}, {"member": "MeOH", "note": "4f7/2 of surface W bonded to 10 W, and to O of the species; its sort is unchecked against measurements", "r²SCAN": 0.02, "RPBE": 0.02, "PBEsol": 0.03}, {"member": "EtOH", "note": "4f7/2 of surface W bonded to 10 W, and to O of the species; its sort is unchecked against measurements", "r²SCAN": 0.05, "RPBE": 0.05, "PBEsol": 0.06}, {"member": "iPrOH", "note": "4f7/2 of surface W bonded to 10 W, and to O of the species; its sort is unchecked against measurements", "r²SCAN": 0.07, "RPBE": 0.06, "PBEsol": 0.07}, {"member": "BuOH", "note": "4f7/2 of surface W bonded to 10 W, and to O of the species; its sort is unchecked against measurements", "r²SCAN": 0.04, "RPBE": 0.03, "PBEsol": 0.05}], "agreement": {"margin": 0.1, "all methods": {"on_each_member's_sign": {"agree": 0, "disagree": 0, "too_close_to_tell": 5}, "on_each_pair's_order": {"agree": 0, "disagree": 0, "too_close_to_tell": 10}}, "RPBE against r²SCAN": {"on_each_member's_sign": {"agree": 0, "disagree": 0, "too_close_to_tell": 5}, "on_each_pair's_order": {"agree": 0, "disagree": 0, "too_close_to_tell": 10}, "mean_difference": -0.006, "mean_absolute_difference_as_percent_of_the_mean_size": null, "mean_absolute_difference_in_changes_between_members_as_percent_of_their_mean_size": null}, "PBEsol against r²SCAN": {"on_each_member's_sign": {"agree": 0, "disagree": 0, "too_close_to_tell": 5}, "on_each_pair's_order": {"agree": 0, "disagree": 0, "too_close_to_tell": 10}, "mean_difference": 0.006, "mean_absolute_difference_as_percent_of_the_mean_size": null, "mean_absolute_difference_in_changes_between_members_as_percent_of_their_mean_size": null}}}, {"quantity": "C 1s binding energy from the Fermi level, in eV", "methods_and_checks": ["Plane-wave PAW DFT in VASP 6.6.1, as the difference of total energies with and without a core hole, corrected on a surface for the hole's periodic images. Each functional takes the same structure, which r²SCAN+rVV10 in our DFT code relaxed, mostly from a learned potential's proposal. Each element's binding energies are tied to one measured line, so the functionals' agreement on their size shows little, and it's their changes between members that test them. The runs have a frozen core, and on our test molecules r²SCAN's 2p shifts of Al, Si, P and S were on average 6 to 7% larger than all-electron PySCF's, by up to 0.6 eV, and some metals' were off by as large a share or more. A small shift whose initial- and final-state parts nearly cancel can be off by a larger one. A member with unlike atoms of an element gives the sort that its note names. Unless the quantity names an element, that atom can be of another element from one member to the next, as the one that binds comes first. Outside metals each face has its own zero, its vacuum level, so a change of binding energy between faces includes that of their potentials, and spectra wouldn't show it as it stands. Members can differ in their site and coverage, and their own records have the known errors."], "members": [{"member": "MeOH", "note": "1s of C in MeOH, bonded to 3 H and O; its sort is unchecked against measurements", "r²SCAN": 286.58, "RPBE": 286.51, "PBEsol": 286.44}, {"member": "EtOH", "note": "1s of C in EtOH, bonded to 2 H, O and C; its sort is unchecked against measurements", "r²SCAN": 286.79, "RPBE": 286.73, "PBEsol": 286.69}, {"member": "iPrOH", "note": "1s of C in iPrOH, bonded to H, O and 2 C; its sort is unchecked against measurements", "r²SCAN": 286.83, "RPBE": 286.79, "PBEsol": 286.78}, {"member": "BuOH", "note": "1s of C in BuOH, bonded to 2 H, O and C; its sort is unchecked against measurements", "r²SCAN": 286.7, "RPBE": 286.63, "PBEsol": 286.6}], "agreement": {"margin": 0.1, "all methods": {"on_each_member's_sign": {"agree": 4, "disagree": 0}, "on_each_pair's_order": {"agree": 4, "disagree": 0, "too_close_to_tell": 2}}, "RPBE against r²SCAN": {"on_each_member's_sign": {"agree": 4, "disagree": 0}, "on_each_pair's_order": {"agree": 4, "disagree": 0, "too_close_to_tell": 2}, "mean_difference": -0.06, "mean_absolute_difference_as_percent_of_the_mean_size": 0.0, "mean_absolute_difference_in_changes_between_members_as_percent_of_their_mean_size": 11.9}, "PBEsol against r²SCAN": {"on_each_member's_sign": {"agree": 4, "disagree": 0}, "on_each_pair's_order": {"agree": 4, "disagree": 0, "too_close_to_tell": 2}, "mean_difference": -0.0975, "mean_absolute_difference_as_percent_of_the_mean_size": 0.0, "mean_absolute_difference_in_changes_between_members_as_percent_of_their_mean_size": 32.1}}}]}